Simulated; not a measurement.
{"formula": "ZnV2Te4", "space_group": "I4_1/amd", "property": "magnetic ground state among collinear orders", "method": {"name": "r²SCAN+rVV10", "program": "dft", "known_error": "On metals of V to Ni other than oxides and halides in our tests, it told rightly whether a magnet has a net moment or is an antiferromagnet in 82 of 96, made strong magnets' net moments 14% too large on average, and gave moments to 13 of 22 that have no magnetic order. Its competing phases and elements may have used any of our builds. Put on one zero, their energies agreed within 0.13 meV per atom in nine of ten, but about one magnetic run in fifty ended in another state."}, "notes": ["The moments are spins alone, and a site's is that within a sphere whose radius is about 0.4 of its atom's shortest bond.", "The values with spin–orbit coupling rest on a further run, with no atom moved and the spins started along c. All the others leave it out.", "The polarisation is averaged over about 0.1 eV.", "Moments that are too large can reverse the polarisation's sign, as they do in iron.", "In our tests, without rVV10, r²SCAN made most magnetic metals' net moments too large, a few by over half. A weak moment can be several times too large, and even a large one may not be real."], "caution": "Some of these results are doubtful; see the notes after them.", "values": {"magnetic_order": "ferromagnetic", "kind_of_order_is_decided_in_this_method": true, "net_moment_μB_per_formula_unit": 4.03, "magnetisation_T": 0.26, "site_moments_μB": {"V": 2.11, "Te": -0.12}, "spin_polarisation_at_fermi_level_percent": 61, "with_spin_orbit": {"sizes_of_spin_moments_μB": {"V": 2.11}, "net_spin_moment_μB_per_formula_unit": 4.1}, "without_it_on_the_same_k_points": {"sizes_of_spin_moments_μB": {"V": 2.1}, "net_spin_moment_μB_per_formula_unit": 4.04}, "list_of_orders_from_another_structure_or_filling": [{"order": "parallel spins", "energy_meV_per_magnetic_atom": 0}, {"order": "spins opposed in none of the V–V pairs at 3.95 Å, half at 4.06 Å and all at 7.08 Å", "energy_meV_per_magnetic_atom": 49}, {"order": "spins opposed in half of the V–V pairs at 3.95 Å, 1/4 at 4.06 Å and half at 7.08 Å", "energy_meV_per_magnetic_atom": 63}, {"order": "spins opposed in all of the V–V pairs at 3.95 Å, half at 4.06 Å and none at 7.08 Å", "energy_meV_per_magnetic_atom": 66}]}, "structure": {"origin_choice": 2, "cell": {"a": 7.902, "c": 11.761}, "sites": [["Zn", "4a", 0, 0.75, 0.125], ["V", "8d", 0, 0, 0.5], ["Te", "16h", 0, 0.0064, 0.2645]], "relaxed_in": "r²SCAN+rVV10", "starting_structure": "a calculated one from the Open Quantum Materials Database"}, "ground_state": {"method": "r²SCAN+rVV10", "program": "dft", "energy_above_hull_meV_per_atom": 59}, "notes_on_the_results": {"notes": ["By their coarse meshes of k-points, the list's energies can be several meV off.", "The runs in the list of orders had another structure, spin state or filling of the orbitals than the ground state, so their energies don't measure the coupling of its spins.", "The crystal's relaxation began in space group Fd-3m with 14 atoms in the primitive cell, and didn't keep that symmetry.", "This is the lowest state found from 20 collinear starts. The list's distances and energies, per V, are from rougher runs with fewer k-points, on one structure close to the final one. With the two compared states relaxed and with the full k-points, the best other state lies 46 meV per V higher. The list leaves out further states, from +73 up.", "The starting structure's symmetry leaves electrons in a partly filled degenerate level, so strains that split it were tried too, and led to this state.", "Parallel spins gain 48 meV per V on leaving the crystal's symmetry, under which the electrons share a degenerate level's orbitals equally. That comes from filling some of those orbitals rather than others, together with the distortion, and mostly from the filling if the atoms hardly move.", "Spin–orbit coupling takes the ground state's density of states at the Fermi level from 0.16 to 0.32 per eV per atom."]}}